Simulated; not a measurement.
{"formula": "CdCO3", "space_group": "R-3c", "property": "spin–orbit splittings at the band edges", "method": {"name": "r²SCAN with spin–orbit coupling", "program": "our DFT code", "known_error": "In our tests on 11 semiconductors with no atom heavier than tellurium, r²SCAN's split-off energies were typically 5% under the measured ones (in Carrier and Wei, arXiv:cond-mat/0403409), while its gaps are usually too narrow, and its spin splittings have had only one test against measurement (Sakano et al., arXiv:1205.3005)."}, "notes": ["The bands, and so the gap, were made self-consistent with spin–orbit coupling, with no atom moved.", "The crystal has an inversion, which with time reversal keeps every level twofold, so no band's spins are split.", "Coordinates of k are in the reciprocal axes of the conventional cell.", "The remaining notes are on the crystal's structure and ground state.", "The gap in r²SCAN is typically 20 to 30% too narrow, by our tests."], "structure": {"cell": {"a": 4.944, "c": 16.296}, "sites": [["Cd", "6b", 0, 0, 0], ["C", "6a", 0, 0, 0.25], ["O", "18e", 0.2601, 0, 0.25]], "relaxed_in": "r²SCAN", "starting_structure": "a measured one from the Crystallography Open Database"}, "values": {"r²SCAN_gap_without_the_coupling_eV": 3.47, "r²SCAN_gap_with_the_coupling_eV": 3.47, "valence_top_at": "zone-boundary point k = (0, 0.5, 1)", "conduction_bottom_at": "Γ", "valence_spin_splitting_meV": 0, "valence_spin_splitting_coefficient_α_eV_Å": 0, "conduction_spin_splitting_meV": 0, "conduction_spin_splitting_coefficient_α_eV_Å": 0}, "ground_state": {"method": "r²SCAN", "program": "our DFT code", "energy_above_hull_meV_per_atom": 0, "magnetic_order": "none"}, "repeats": [{"of": "a study of the band edges with spin–orbit coupling", "report": ["VASP calculated the crystal again in r²SCAN with spin–orbit coupling, self-consistently and with no atom moved. VASP's levels were taken at the k-points of our DFT code's edges. The bands without the coupling are our DFT code's.", "Band gap with the coupling: 3.44 eV, indirect, from the zone-boundary point k = (0, 0.5, 1) to Γ. Here k is in the reciprocal axes of the conventional cell.", "Without the coupling, neither edge is a threefold level that lies clear of the other bands, so no split-off energy is given.", "The crystal has an inversion, which with time reversal keeps every level twofold, so no band's spins are split."]}], "notes_on_the_results": {"notes": ["Without the coupling, neither edge is a threefold level that lies clear of the other bands, so no split-off energy is given."]}, "run_times": {"this_property": ["Our DFT code, r²SCAN+SOC single point with band energies (10 atoms, 108 k-points, with a search for the band edges over many further k-points): 5 s on 16 vCPUs (AMD EPYC)."]}}